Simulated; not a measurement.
{"formula": "Ag2MgAlS4", "space_group": "I-4", "property": "Bader charges", "method": {"name": "r²SCAN, with Bader's analysis of the density", "program": "our DFT code", "known_error": "In our tests on over 100 crystals, our DFT code's and VASP's mean charges of an element differed by 0.01 e in the median, and by about 0.3 e at most, in perchlorates, where our DFT code's match a calculation with all the electrons."}, "notes": ["A Bader charge is not an oxidation state: in a salt it's usually smaller, and in an alloy it also counts how the atoms share the space.", "Our own script averages the atoms' charges, and gives any maximum of the density on a bond between two like atoms of a non-metal or metalloid to those atoms.", "Electrons between the atoms, as in an electride, count as an atom's unless the density has a maximum there."], "caution": "The crystal's structure or ground state is in some doubt; see the notes after the results.", "structure": {"cell": {"a": 5.706, "c": 10.873}, "sites": [["Ag", "2a", 0, 0, 0], ["Ag", "2c", 0, 0.5, 0.25], ["Mg", "2b", 0, 0, 0.5], ["Al", "2d", 0, 0.5, 0.75], ["S", "8g", 0.2241, 0.2649, 0.6322]], "relaxed_in": "r²SCAN", "starting_structure": "a calculated one from the Alexandria database"}, "values": {"mean_charges_e": {"Ag": 0.49, "Mg": 1.67, "Al": 2.35, "S": -1.25}, "mean_basin_volumes_Å3": {"Ag": 21.5, "Mg": 6.4, "Al": 5.2, "S": 30.6}}, "ground_state": {"method": "r²SCAN", "program": "our DFT code", "energy_above_hull_meV_per_atom": 91, "magnetic_order": "ferromagnetic"}, "notes_on_the_results": {"notes": ["The remaining notes are on the crystal's structure and ground state.", "DFT often gives a metal weak moments that the real one lacks, so this one's may not be real."]}, "run_times": {"this_property": ["Our DFT code, r²SCAN single point with Bader charges (8 atoms, 576 k-points, spin-polarised): 32 s on 16 vCPUs (AMD EPYC)."]}}